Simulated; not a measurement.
{"formula": "La3CoAg", "space_group": "Pnma", "property": "relaxed structure and formation energy", "method": {"name": "r²SCAN", "program": "dft", "known_error": "On alloys and other crystals with few anions or none in our tests, it missed measured formation enthalpies by 0.05 eV per atom and volumes by 1.5% on average. Its competing phases and elements may have used any of our builds. Put on one zero, their energies agreed within 0.13 meV per atom in nine of ten, but about one magnetic run in fifty ended in another state."}, "notes": ["A learned potential took the relaxation's first steps, and DFT finished it. No distortion of lower symmetry was looked for, except any that an order of spins or orbitals brings, so the crystal may be unstable against one.", "The hull is built from a list of measured and predicted phases of these elements, in the same method. Most of those were relaxed by a learned potential and then loosely by DFT, which in a few left the potential's cell as it was.", "In our tests the cohesive energies of 22 transition metals missed by 0.4 eV per atom on average, and a compound carries its elements' errors in proportion.", "The states at the Fermi level are averaged over about 0.1 eV.", "A label such as La1 counts that element's sites, in the structure's order.", "The formation energy is relative to double hcp La, ferromagnetic fcc Co (lower in r²SCAN than its usual form) and fcc Ag.", "Our list of phases has no other structure of this formula, so none was compared.", "r²SCAN puts the magnetic metals Cr, Fe and Co too low in energy beside many of their compounds, so one that has been made can seem unstable, most of all where that element is among its competing phases. In our tests, the formation energies of CoSb, Co₂P, Zr₂Co, HfCo₂, FeGe, FeSi and Cr₃Si lay about 0.1 to 0.2 eV per atom above measured ones, but those of Pt's alloys with Cr or Fe (CrPt₃, FePt, FePt₃ and Fe₃Pt) lay about as far below."], "values": {"formation_energy_eV_per_atom": -0.143, "energy_above_hull_meV_per_atom": 0, "cohesive_energy_eV_per_atom": 4.02, "band_gap_eV": 0.0, "states_at_fermi_level_per_eV_per_atom": 0.79, "unenhanced_sommerfeld_coefficient_mJ_per_K2_per_mol_of_atoms": 1.87, "density_g_per_cm3": 6.83, "volume_Å3_per_atom": 28.35, "magnetic_order": "none", "dimensions_of_bonding": 3, "is_polar": false, "nearest_neighbours_Å": {"La–Co": 2.29, "La–Ag": 3.28}, "neighbours": {"La1": "3 Co (1 at 2.70 and 2 at 3.06 Å), 2 Ag at 3.28 and 3.29 Å and 9 La at 3.50 to 3.90 Å", "La2": "2 Co at 2.95 Å (111° apart), 3 Ag (2 at 3.29 and 1 at 3.32 Å) and 8 La at 3.50 to 3.93 Å [1 more Co at 3.87 Å]", "La3": "1 Co at 2.29 Å, 4 Ag (2 at 3.47 and 2 at 3.48 Å) and 7 La at 3.87 to 3.93 Å", "Co": "6 La (1 at 2.29 and 5 at 2.70 to 3.06 Å) [octahedron, uneven bonds, angles 71 to 111°]", "Ag": "9 La at 3.28 to 3.48 Å"}, "shortest_distances_of_other_pairs_Å": {"Co–Ag": 3.62}, "lowest_mixture_of_other_formulas": [{"formula": "LaAg", "space_group": "Pnma", "share_of_atoms": 0.4, "formation_energy_eV_per_atom": -0.268, "structure_is_by_analogy": true}, {"formula": "La4Co", "space_group": "I4_1/amd", "share_of_atoms": 0.333, "formation_energy_eV_per_atom": -0.05, "structure_is_from": "Alexandria"}, {"formula": "LaCo", "space_group": "P6_3/mmc", "share_of_atoms": 0.267, "formation_energy_eV_per_atom": -0.07, "structure_is_from": "our own calculations"}], "energy_above_that_mixture_meV_per_atom": -1}, "structure": {"cell": {"a": 8.298, "b": 4.866, "c": 14.045}, "sites": [["La", "4c", 0.0174, 0.25, 0.1075], ["La", "4c", 0.1507, 0.25, 0.5152], ["La", "4c", 0.3077, 0.25, 0.7971], ["Co", "4c", 0.189, 0.25, 0.9442], ["Ag", "4c", 0.4002, 0.25, 0.1695]], "relaxed_in": "r²SCAN", "before_relaxation": {"source": "a guess, made by putting other elements into another crystal's structure, and relaxing or resizing it with learned potentials", "space_group": "Pnma", "cell": {"a": 8.456, "b": 4.665, "c": 14.426}, "sites": [["La", "4c", 0.0152, 0.25, 0.105], ["La", "4c", 0.1489, 0.25, 0.5203], ["La", "4c", 0.3082, 0.25, 0.801], ["Co", "4c", 0.1934, 0.25, 0.95], ["Ag", "4c", 0.4006, 0.25, 0.1743]]}}, "notes_on_the_results": {"notes": ["No lower state came from starting with parallel or opposed spins."]}, "run_times": {"relaxation_and_ground_state": ["The learned potential PET-OMat, first guess at the structure, which DFT may not use (20 atoms): 16 s on 4 vCPUs (AMD EPYC).", "r²SCAN single point (20 atoms, 16 k-points, spin-polarised): 72 s on 4 vCPUs (Intel Xeon).", "r²SCAN single point, 13 runs (20 atoms): from 11 s (96 k-points, light settings) to 1.9 min (96 k-points, spin-polarised, light settings) on 16 vCPUs, summing to 8.9 min.", "r²SCAN relaxation (20 atoms, 72 k-points, 8 steps): 34 s on 16 vCPUs (AMD EPYC).", "r²SCAN single point with band energies (20 atoms, 96 k-points, bands at 98 k-points): 56 s on 16 vCPUs (AMD EPYC).", "Together these used 2.9 vCPU-hours."]}}